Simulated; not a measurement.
{"formula": "ScMg3In4", "space_group": "I4/mmm", "property": "electric field gradients and quadrupole couplings", "method": {"name": "r²SCAN", "program": "dft", "known_error": "In our tests on 74 crystals, 83 quadrupole couplings of various elements lay typically 10% from the measured ones, and within 25% four times in five, though small ones can be far off."}, "notes": ["The gradients are for atoms at rest. Vzz is the tensor's principal value of largest size. A coupling is the size of eQVzz/h, for the isotope's tabulated quadrupole moment Q (Stone, IAEA, INDC(NDS)-0833, 2021). A site's number counts its element's sites in the structure's order.", "Spin–orbit coupling is left out, which can move the gradients at and beside In. In our tests it moved some heavy elements' by next to nothing, and Bi's in Bi₂Se₃ by over half."], "caution": "Some of these results are doubtful; see the notes after them.", "structure": {"cell": {"a": 4.547, "c": 17.234}, "sites": [["Sc", "2a", 0, 0, 0], ["Mg", "2b", 0, 0, 0.5], ["Mg", "4e", 0, 0, 0.2471], ["In", "8g", 0, 0.5, 0.1245]], "relaxed_in": "r²SCAN", "starting_structure": "a calculated one from the Alexandria database"}, "values": {"sites": {"Sc": {"Vzz_1e21_V_per_m2": 0.14, "asymmetry": 0.0, "isotope": "45Sc", "quadrupole_coupling_size_MHz": 0.735, "highest_NQR_line_MHz": 0.157}, "Mg1": {"Vzz_1e21_V_per_m2": 1.06, "asymmetry": 0.0, "isotope": "25Mg", "quadrupole_coupling_size_MHz": 5.09, "highest_NQR_line_MHz": 1.53}, "Mg2": {"Vzz_1e21_V_per_m2": -0.02}, "In": {"Vzz_1e21_V_per_m2": 6.33, "asymmetry": 0.97, "Vzz_axis": "at right angles to c", "isotope": "115In", "quadrupole_coupling_size_MHz": 118, "highest_NQR_line_MHz": 18.1}}}, "ground_state": {"method": "r²SCAN", "program": "dft", "energy_above_hull_meV_per_atom": 34, "magnetic_order": "none"}, "notes_on_the_results": {"notes": ["By Löwdin's projections, In's p orbital along the axis of Vzz holds 0.81 electrons, and the two across it 0.97 each on average. These counts move charge from anions to cations, so they compare only between sites with like neighbours, and to about 0.03 electron. In our tests an imbalance of under 0.2 electron followed the gradient poorly.", "At Sc, Mg1 and Mg2, a coarser mesh of k-points may change the gradient by up to a quarter, or by 0.04 × 10²¹ V/m² where it is small.", "At Mg2 the asymmetry comes out as 0.00, and 25Mg's coupling and highest NQR line as 0.081 and 0.024 MHz. Only Vzz is given as a value, and it shows only that the gradient is near zero, since in a metal so small a one may be mostly the k-mesh's noise.", "Where the asymmetry is near 1, Vzz's sign and axis say little."]}, "run_times": {"this_property": ["r²SCAN single point with electric field gradients (8 atoms, 2,352 k-points): 10 s on 16 vCPUs (AMD EPYC).", "r²SCAN single point with electric field gradients (8 atoms, 1,125 k-points): 19 s on 4 vCPUs (AMD EPYC).", "r²SCAN single point (8 atoms, 512 k-points): 20 s on 4 vCPUs (AMD EPYC).", "Together these used 5.3 vCPU-minutes."]}}